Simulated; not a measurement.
{"formula": "ZnMnSiO4", "space_group": "Cmcm", "property": "surface energy and band edges", "of": {"face": "(0 1 0)", "termination": "half a plane of O, with Zn at 0.78 Å beneath it as cut"}, "method": {"name": "r²SCAN+U (U = 1.7 eV on Mn) on a slab, with HSE06 for the band edges that are marked so", "program": "dft", "known_error": "Magnets with a gap are untested, and on ten faces of other crystals ionisation energies were on average 0.8 eV too low in r²SCAN and 0.4 eV off in HSE06, and up to 1.7 and 1.1 too low. No slab in those tests had a U."}, "notes": ["The slab was started in the crystal's magnetic order, and no other was tried at the face.", "The moments are sizes, for each element's outermost atoms, however deep those lie. Each is within a sphere whose radius is about 0.4 of its atom's shortest bond, so a change in that bond at the face changes the value by that alone.", "The cut leaves half of one plane on each side, and a face that ends in a whole plane can have very different values.", "The cut breaks 11.4 Mn–O (2.16 Å) bonds per nm², for the two new faces together.", "With a U, the d or f electrons at a face may have several states, and no other was sought.", "The slab is bare and stoichiometric. A learned potential (PET-OMat) chose its cut and starting positions, from which r²SCAN+U relaxed it, with its middle held. A reconstruction may have been missed.", "The remaining notes are on the crystal's structure and ground state.", "In our tests on oxides of divalent Mn or Ni, the gap in r²SCAN with a U was mostly too narrow, by up to 1.8 eV.", "r²SCAN+U can choose the wrong magnetic order, or give one to a crystal that really has none."], "structure": {"cell": {"a": 5.738, "b": 8.728, "c": 6.126}, "sites": [["Zn", "4c", 0, 0.3364, 0.25], ["Mn", "4a", 0, 0, 0], ["Si", "4c", 0, 0.6446, 0.25], ["O", "8f", 0, 0.2467, 0.5349], ["O", "8g", 0.2237, 0.5247, 0.25]], "relaxed_in": "r²SCAN+U (U = 1.7 eV on Mn)", "starting_structure": "a calculated one from the Alexandria database", "slab": {"atoms": 70, "thickness_A": 21.8, "surface_cell": {"a": 5.74, "b": 6.13, "gamma": 90.0}}}, "values": {"surface_energy_J_per_m2": 0.73, "ionisation_energy_eV": 6.93, "electron_affinity_eV": 4.63, "ionisation_energy_hse06_eV": 7.62, "electron_affinity_hse06_eV": 4.28, "gap_at_face_eV": 2.29, "tensile_surface_stress_averaged_over_directions_N_per_m": 1.7, "outer_atoms_move_out_from_slab_middle_A": {"O": -0.04}, "moment_within_spheres_of_topmost_atoms_μB": {"Mn": 4.18}, "their_moment_within_spheres_in_the_crystal_μB": {"Mn": 4.27}}, "ground_state": {"method": "r²SCAN+U", "program": "dft", "energy_above_hull_meV_per_atom": 28, "magnetic_order": "antiferromagnetic"}, "run_times": {"this_property": ["The learned potential PET-OMat, first guess at the structure, which DFT may not use (14 atoms): 9 s on 4 vCPUs (AMD EPYC).", "The learned potential PET-OMat, screening and relaxations of candidate slabs, 4 runs: from 2.7 min (at most 96 atoms, 1 face) to 8.7 min (at most 96 atoms, 12 faces) on 16 vCPUs (AMD EPYC), summing to 20 min.", "r²SCAN+U relaxation in a fixed cell, 6 runs (spin-polarised, cell with vacuum): from 17 s (42 atoms, 9 k-points, 5 steps) to 1.7 min (84 atoms, 8 k-points, 7 steps) on 16 vCPUs, summing to 6.3 min.", "r²SCAN+U single point, 11 runs (spin-polarised): from 9 s (28 atoms, 48 k-points) to 2.2 min (140 atoms, 8 k-points, cell with vacuum) on 16 vCPUs, summing to 7.9 min.", "r²SCAN+U single point (14 atoms, 96 k-points, spin-polarised): 48 s on 4 vCPUs (Intel Xeon).", "r²SCAN+U single point with band energies, 3 runs (spin-polarised, cell with vacuum): from 66 s (70 atoms, 16 k-points, bands at 22 k-points) to 6.5 min (140 atoms, 8 k-points, bands at 17 k-points) on 16 vCPUs, summing to 10 min.", "r²SCAN+U single point with band energies (14 atoms, 48 k-points, bands at 1 k-point, spin-polarised): 7 s on 4 vCPUs (AMD EPYC).", "HSE06 single point with band energies (14 atoms, 48 k-points, bands at 2 k-points, spin-polarised): 21 s on 16 vCPUs (AMD EPYC).", "HSE06 single point, 3 runs (spin-polarised, cell with vacuum): from 2.2 min (42 atoms, 6 k-points) to 3.3 min (84 atoms, 4 k-points) on 16 vCPUs (Intel Xeon), summing to 8.7 min.", "Together these used 14 vCPU-hours.", "These runs were for 3 cuts of its faces together."]}}